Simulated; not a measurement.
{"formula": "Cu2CdSiSe2S2", "space_group": "C2", "property": "point defect", "of": {"defect": "Al on Si's site"}, "method": {"name": "HSE06 supercell at one k-point, with the atoms held where r²SCAN left them after a search in PBEsol, and corrected for its size", "program": "VASP 6.6.1, with our DFT code for the band gap and the permittivities, and pydefect 0.10.1 for the correction"}, "notes": ["Charges from +1 to −1 were calculated, in a supercell of 48 atoms whose images lie 10.3 Å apart. There, at one mean-value k-point, away from Γ, VASP relaxed eight defect structures with PBEsol, and then, with r²SCAN, the best at each charge that the defect held. A relaxation stops, often at its first step in the second functional, once it is predicted to gain under 4 meV more in the first or 8 meV in the second, and that gain is counted. One that runs out of steps may have up to 50 meV left. The size correction (after Kumagai and Oba) uses a static permittivity of 9.6 to 10.7 by axis.", "Only the nearest neighbours are listed, so longer bonds may be left out.", "A shallow level's depth isn't the hybrid's own, since the model takes its mass and permittivity from the study in r²SCAN.", "The remaining notes are on the crystal's structure and ground state.", "r²SCAN puts Cu's and Ag's filled d levels too high, so such a compound's gap is typically 0.6 to 1.1 eV too narrow, and can close."], "caution": "Some of these results are doubtful; see the notes after them.", "structure": {"cell": {"a": 11.878, "b": 5.59, "c": 5.598, "beta": 117.18}, "sites": [["Cu", "4c", 0.2504, 0, 0.2791], ["Cd", "2a", 0, 0.4972, 0], ["Si", "2b", 0, 0.018, 0.5], ["Se", "4c", 0.1342, 0.7866, 0.8546], ["S", "4c", 0.1269, 0.2277, 0.4059]], "relaxed_in": "r²SCAN", "starting_structure": "a calculated one from the Open Quantum Materials Database"}, "values": {"host_band_gap_eV": 1.86, "stable_charges": [0, -1], "transition_levels": [{"charges": "0/-1", "above_valence_band_eV": 0.1, "below_conduction_band_eV": 1.77, "kind": "shallow acceptor"}]}, "ground_state": {"method": "r²SCAN", "program": "our DFT code", "energy_above_hull_meV_per_atom": 12, "magnetic_order": "none"}, "notes_on_the_results": {"notes": ["VASP then ran HSE06 on two of the defect's structures and on the perfect cell, with the atoms held. Those are the states that were stable in r²SCAN or might become so, and the hybrid hasn't tested any other charge. The valence-band top is the perfect cell's highest level, moved by r²SCAN's step from its k-point to the true top, and the gap of 1.9 eV is HSE06's by our DFT code.", "As the Fermi level rises through the gap, the defect's charge goes from 0 to −1. (0/−1) is shallow: no deeper state of its hole was found, and a hydrogen-like model with a calculated band mass of 0.74 free-electron masses binds it by roughly 0.095 eV. No positive state was found to be stable in the gap.", "Counting from the valence-band top, the study from r²SCAN's energies, in the same gap, has (0/−1) shallow, about 0.095 eV from the valence-band top by a hydrogen-like model.", "At a charge of −1, it has 2 S at 2.24 Å and 2 Se at 2.37 Å, where Si had 2 S at 2.16 Å and 2 Se at 2.29 Å.", "In HSE06 some of the charge is in a band at a charge of 0, so that state is left out.", "These further numbers aren't settled. A state at a charge of 0 isn't counted, since some of the charge is in a band. If it is counted, then by HSE06's own states, at 0 and −1, (0/−1) lies 0.24 eV above the valence-band top. The energy of so spread a hole depends on the cell. At its one k-point, the perfect crystal's highest filled level lies 0.16 eV below the valence-band top, and the hole gains up to 0.13 eV by exchange with itself."], "on_the_method": {"known_error": "Only two deep acceptors' levels were checked, which were 0.06 and 0.13 eV deeper than measured."}}, "run_times": {"this_property": ["Our DFT code, r²SCAN single point (8 atoms, 60 k-points): 9 s on 4 vCPUs (Intel Xeon 6975P-C).", "Our DFT code, HSE06 single point with band energies (8 atoms, 5×5×5 k-mesh, bands at 2 k-points): 2.1 min on 16 vCPUs (AMD EPYC).", "Our DFT code, r²SCAN single point with band energies (8 atoms, 128 k-points, bands at 4 k-points): 16 s on 4 vCPUs (AMD EPYC).", "Our DFT code, r²SCAN DFPT Γ-point phonons, permittivity and Born charges with their ground state (8 atoms, 128 k-points, 363-point k-mesh for the density and further k-points of its own for the field's response): 6.0 min on 4 vCPUs (Intel Xeon 6975P-C).", "pydefect, finite-size charge corrections, 9 runs: 2 to 4 s each on 4 vCPUs, summing to 23 s.", "Its runs, timed or not, include those on the perfect crystal, and the semilocal search for the defect's structures."]}}